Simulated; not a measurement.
{"formula": "AgIO2F2", "space_group": "Cmcm", "property": "spin–orbit splittings at the band edges", "method": {"name": "r²SCAN with spin–orbit coupling", "program": "dft", "known_error": "In our tests on 11 semiconductors with no atom heavier than tellurium, r²SCAN's split-off energies were typically 5% under the measured ones (in Carrier and Wei, arXiv:cond-mat/0403409), while its gaps are usually too narrow, and its spin splittings have had only one test against measurement (Sakano et al., arXiv:1205.3005)."}, "notes": ["The bands, and so the gap, were made self-consistent with spin–orbit coupling, with no atom moved.", "The crystal has an inversion, which with time reversal keeps every level twofold, so no band's spins are split.", "Coordinates of k are in the reciprocal axes of the conventional cell.", "The remaining notes are on the crystal's structure and ground state.", "r²SCAN+rVV10 puts Cu's and Ag's filled d levels too high, so such a compound's gap is typically 1 to 2 eV too narrow, and can close.", "With spin–orbit coupling a gap in r²SCAN+rVV10 is usually too narrow, so it needn't be nearer the real one than the gap without."], "values": {"r²SCAN_gap_without_the_coupling_eV": 3.07, "r²SCAN_gap_with_the_coupling_eV": 2.89, "valence_top_at": "zone-boundary point k = (0.5, 0.5, 0)", "conduction_bottom_at": "near k = (0.44, 0.02, 0.5)", "valence_spin_splitting_meV": 0, "valence_spin_splitting_coefficient_α_eV_Å": 0, "conduction_spin_splitting_meV": 0, "conduction_spin_splitting_coefficient_α_eV_Å": 0}, "structure": {"cell": {"a": 7.491, "b": 7.025, "c": 7.397}, "sites": [["Ag", "4a", 0, 0, 0], ["I", "4c", 0, 0.468, 0.25], ["O", "8f", 0, 0.3081, 0.0605], ["F", "8g", 0.2311, 0.9617, 0.25]], "relaxed_in": "r²SCAN+rVV10", "starting_structure": "a calculated one, made by putting other elements into a structure from the Materials Project or the Crystallography Open Database and relaxing it with the learned potential PET-OMat"}, "ground_state": {"method": "r²SCAN+rVV10", "program": "dft", "energy_above_hull_meV_per_atom": 0, "magnetic_order": "none"}, "notes_on_the_results": {"notes": ["Without the coupling, neither edge is a threefold level that lies clear of the other bands, so no split-off energy is given."]}, "run_times": {"this_property": ["r²SCAN single point, 2 runs (12 atoms): 10 s (63 k-points) and 21 s (192 k-points) on 4 vCPUs (Intel Xeon).", "r²SCAN single point with band energies, 2 runs (12 atoms, 63 k-points): 8 s (bands at 12 k-points) and 22 s (bands at 56 k-points) on 4 vCPUs (Intel Xeon).", "r²SCAN+SOC single point with band energies (12 atoms, 63 k-points, with a search for the band edges over many further k-points): 11 s on 16 vCPUs (AMD EPYC).", "Together these used 7.0 vCPU-minutes."]}}